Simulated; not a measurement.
{"formula": "Ag2F5", "space_group": "P-1", "property": "a calculation that gave no result", "of": {"calculation": "a core-hole calculation", "settings": {"element": "Ag", "functional": "hse06"}}, "method": {"name": "a core-hole calculation in HSE06, for the crystal as relaxed in r²SCAN", "program": "dft"}, "notes": ["The remaining notes are on the crystal's structure and ground state.", "r²SCAN can choose the wrong magnetic order, or give one to a crystal that really has none."], "caution": "The crystal's structure or ground state is in some doubt; see the notes after the results.", "structure": {"cell": {"a": 4.923, "b": 7.373, "c": 11.178, "alpha": 88.72, "beta": 90.75, "gamma": 105.72}, "sites": [["Ag", "1a", 0, 0, 0], ["Ag", "1b", 0, 0, 0.5], ["Ag", "1c", 0, 0.5, 0], ["Ag", "1g", 0, 0.5, 0.5], ["Ag", "2i", 0.455, 0.2876, 0.2672], ["Ag", "2i", 0.4561, 0.7786, 0.2517], ["F", "2i", 0.0151, 0.6594, 0.6355], ["F", "2i", 0.069, 0.7766, 0.9234], ["F", "2i", 0.1164, 0.6256, 0.1599], ["F", "2i", 0.1639, 0.7304, 0.4079], ["F", "2i", 0.2103, 0.0551, 0.6595], ["F", "2i", 0.3092, 0.1677, 0.9133], ["F", "2i", 0.3439, 0.0497, 0.1845], ["F", "2i", 0.3878, 0.1457, 0.4191], ["F", "2i", 0.4414, 0.4749, 0.6483], ["F", "2i", 0.47, 0.5724, 0.8803]], "relaxed_in": "r²SCAN", "starting_structure": "a measured one from the Crystallography Open Database"}, "ground_state": {"method": "r²SCAN", "program": "dft", "energy_above_hull_meV_per_atom": 0, "magnetic_order": "ferrimagnetic"}, "notes_on_the_results": {"notes": ["The electrons did not reach self-consistency.", "The remaining notes are on the crystal's structure and ground state.", "Its opposed Ag moments are equal, as in an antiferromagnet, and it counts as ferrimagnetic only because no symmetry relates their sites.", "Against the structure on which the magnetic orders were first compared, the lowest one's relaxation strains the crystal by up to 1.1% and shifts atoms by up to 0.15 Å.", "Without a U, the gap in r²SCAN of a compound with moments on an open d shell can be several times too narrow."]}, "run_times": {"this_calculation": ["HSE06 single point (28 atoms, 32 k-points, spin-polarised): 2.1 min on 16 vCPUs (AMD EPYC).", "PBEsol+U DFPT permittivity and Born charges with their ground state (28 atoms, 96 k-points, further k-points of its own for the field's response, spin-polarised): 4.9 min on 16 vCPUs (AMD EPYC).", "pydefect, image-charge correction: 1 s on 4 vCPUs (Intel Xeon).", "HSE06 ΔSCF core-level binding energy from a ground state and a core-hole run, with its SCF unconverged (112 atoms, 8 k-points, spin-polarised): 3.1 h on 32 vCPUs (Intel Xeon).", "Together these used 100 vCPU-hours."]}}